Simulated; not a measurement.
{"formula": "C17H13NO2", "space_group": "P2_1", "property": "orbital make-up of the electronic states", "method": {"name": "r²SCAN+rVV10, with Löwdin's projections of the states", "program": "our DFT code", "known_error": "In our tests on 61 crystals, our DFT code and VASP agreed within 0.05 eV on a centre and 1 point on a share nine times in ten, but another choice of orbitals often changes a share by 10 to 60% of itself, and typically moves a centre by 0.1 eV, or by 0.3 for an early metal's d and 0.7 for a metal's p."}, "notes": ["Our DFT code projects the states on free atoms' orbitals, made orthogonal by Löwdin's method, and our own script averages over energy, so counts and shares are approximate.", "A shell's centre is the mean energy of the middle 80% of its filled states, over all its element's atoms, and its marks are the means around their 10% and 90% points. Its count includes its share of the bonds, so a formally empty shell has one too.", "What a shell has below the lowest energy that is counted, as in the 2s bands of N, O and F, is left out, so its count can be short.", "Energies are from the valence-band top, and states are counted down to −12 eV. A shell may have gaps between its marks, so its centre is a mean and needn't be a level. Weight in a distant band can pull a mark far out, and the centre too.", "The shares of the highest filled and the lowest empty state are means over any states that are degenerate with them. Those within 0.3 eV can differ, since a flatter band nearby can outweigh that state.", "The rest of the states lies in shells that aren't named, such as most elements' outer s, or in no orbital, as between the atoms.", "The remaining notes are on the crystal's structure and ground state.", "In a crystal of molecules, the gap in r²SCAN+rVV10 was typically 35 to 45% narrower than by G₀W₀ in our tests."], "caution": "The crystal's structure or ground state is in some doubt; see the notes after the results.", "values": {"filled_shells": {"C 2p": {"electrons_per_atom": 2.8, "centre_eV": -4.94, "lower_mark_eV": -9.5, "upper_mark_eV": -1.1}, "H 1s": {"electrons_per_atom": 0.7, "centre_eV": -5.44, "lower_mark_eV": -9.7, "upper_mark_eV": -2.5}, "O 2p": {"electrons_per_atom": 4.4, "centre_eV": -3.83, "lower_mark_eV": -7.5, "upper_mark_eV": -0.6}, "N 2p": {"electrons_per_atom": 3.6, "centre_eV": -2.97, "lower_mark_eV": -8.3, "upper_mark_eV": -0.3}}, "shares_within_0.3_eV_of_the_valence_band_top_percent": {"C 2p": 61, "O 2p": 16, "N 2p": 16, "H 1s": 5, "the rest": 2}, "shares_within_0.3_eV_of_the_conduction_band_bottom_percent": {"C 2p": 61, "N 2p": 18, "O 2p": 17, "H 1s": 2, "the rest": 2}, "shares_of_the_highest_filled_state_percent": {"C 2p": 64, "N 2p": 15, "O 2p": 13, "H 1s": 6, "the rest": 2}, "shares_of_the_lowest_empty_state_percent": {"C 2p": 59, "N 2p": 19, "O 2p": 17, "H 1s": 3, "the rest": 2}}, "structure": {"cell": {"a": 5.09, "b": 13.857, "c": 8.37, "beta": 101.45}, "sites": [["C", "2a", -0.0072, 0, 0.3035], ["C", "2a", -0.0666, 0.0559, 0.7521], ["C", "2a", 0.0611, 0.3389, 0.9264], ["C", "2a", 0.115, 0.6615, 0.6502], ["C", "2a", 0.1581, 0.8421, 0.2188], ["C", "2a", 0.1779, 0.9172, 0.3336], ["C", "2a", 0.2347, 0.4935, 0.8337], ["C", "2a", 0.2634, 0.4167, 0.9455], ["C", "2a", 0.3495, 0.7683, 0.2415], ["C", "2a", 0.4071, 0.6407, 0.7221], ["C", "2a", 0.4315, 0.5655, 0.852], ["C", "2a", 0.3243, 0.9856, 0.9077], ["C", "2a", 0.3845, 0.9148, 0.4714], ["C", "2a", 0.3507, 0.0622, 0.0188], ["C", "2a", 0.4835, 0.4127, 0.0736], ["C", "2a", 0.4307, 0.3402, 0.5056], ["C", "2a", 0.4477, 0.2666, 0.6215], ["H", "2a", 0.0237, 0.7028, 0.7374], ["H", "2a", 0.1719, 0.5636, 0.1469], ["H", "2a", 0.2072, 0.5392, 0.36], ["H", "2a", 0.0378, 0.1231, 0.7364], ["H", "2a", 0.0999, 0.7065, 0.5414], ["H", "2a", 0.2025, 0.1191, 0.008], ["H", "2a", 0.2713, 0.3394, 0.3979], ["H", "2a", 0.3049, 0.2076, 0.6027], ["H", "2a", 0.3357, 0.7133, 0.1481], ["H", "2a", 0.3929, 0.9722, 0.5597], ["H", "2a", 0.5144, 0.7061, 0.7696], ["H", "2a", 0.5064, 0.353, 0.1588], ["H", "2a", 0.5086, 0.6135, 0.6268], ["O", "2a", 0.0779, 0.2726, 1.0257], ["O", "2a", 0.1167, 0.9771, 0.7799], ["N", "2a", 0.0496, 0.0759, 0.3927]], "relaxed_in": "r²SCAN+rVV10", "starting_structure": "a measured one from the Crystallography Open Database"}, "ground_state": {"method": "r²SCAN+rVV10", "program": "our DFT code", "energy_above_hull_meV_per_atom": 200, "magnetic_order": "none"}, "notes_on_the_results": {"notes": ["The remaining notes are on the crystal's structure and ground state.", "The crystal's relaxation moved far from the starting structure.", "Its volume ends 8% smaller and its cell's c ends 7% shorter than in the measured structure from which it began. The calculation leaves out thermal and zero-point expansion."]}, "run_times": {"this_property": ["Our DFT code, r²SCAN+rVV10 single point with density of states (66 atoms, 45 k-points, 308-point k-mesh for the density of states): 4.9 min on 16 vCPUs (Intel Xeon)."]}}